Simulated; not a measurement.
{"formula": "Ta2NiAl3", "space_group": "R-3m", "property": "electric field gradients and quadrupole couplings", "method": {"name": "r²SCAN", "program": "our DFT code", "known_error": "In our tests on 74 crystals, 83 quadrupole couplings of various elements lay typically 10% from the measured ones, and within 25% four times in five, though small ones can be far off."}, "notes": ["The gradients are for atoms at rest. Vzz is the tensor's principal value of largest size. A coupling is the size of eQVzz/h, for the isotope's tabulated quadrupole moment Q (Stone, IAEA, INDC(NDS)-0833, 2021).", "Spin–orbit coupling is left out, which can move the gradients at and beside Ta. In our tests it moved some heavy elements' by next to nothing, and Bi's in Bi₂Se₃ by over half.", "The gradient at Ni is less sure than the known error says. In our repeats of gradients over 0.3 × 10²¹ V/m² that passed our other checks, our DFT code's and VASP's sizes differed by over a quarter at 17 of 48 sites of Ni and 12 of 44 of Ir, against 4% of all others."], "caution": "Some of these results are doubtful; see the notes after them.", "structure": {"cell": {"a": 5.078, "c": 11.777}, "sites": [["Ta", "6c", 0, 0, 0.3776], ["Ni", "3a", 0, 0, 0], ["Al", "9d", 0.5, 0, 0.5]], "relaxed_in": "r²SCAN", "starting_structure": "a calculated one, made by putting other elements into a structure from the Materials Project or the Crystallography Open Database and relaxing it with the learned potential PET-OMat"}, "values": {"sites": {"Ta": {"Vzz_1e21_V_per_m2": -6.6, "asymmetry": 0.0, "isotope": "181Ta", "quadrupole_coupling_size_MHz": 506, "highest_NQR_line_MHz": 108}, "Ni": {"Vzz_1e21_V_per_m2": -0.05, "asymmetry": 0.0, "isotope": "61Ni", "quadrupole_coupling_size_MHz": 0.188, "highest_NQR_line_MHz": 0.094}, "Al": {"Vzz_1e21_V_per_m2": -0.96, "asymmetry": 0.06, "Vzz_axis": "at 27° to its shortest bond (to Ni)", "isotope": "27Al", "quadrupole_coupling_size_MHz": 3.4, "highest_NQR_line_MHz": 1.02}}}, "ground_state": {"method": "r²SCAN", "program": "our DFT code", "energy_above_hull_meV_per_atom": 11, "magnetic_order": "none"}, "notes_on_the_results": {"notes": ["Among the atoms of Al, Vzz lies along 3 different directions.", "By Löwdin's projections, Al's p orbital along the axis of Vzz holds 0.94 electrons, and the two across it 0.78 each on average. These counts move charge from anions to cations, so they compare only between sites with like neighbours, and to about 0.03 electron. In our tests an imbalance of under 0.2 electron followed the gradient poorly.", "At Ta and Ni, a coarser mesh of k-points may change the gradient by up to a quarter, or by 0.04 × 10²¹ V/m² where it is small.", "The remaining notes are on the crystal's structure and ground state.", "The crystal lies 11 meV per atom above another structure of this formula, one from Alexandria in space group P6_3/mmc."]}, "run_times": {"this_property": ["Our DFT code, r²SCAN single point with electric field gradients (6 atoms, 17×17×17 k-mesh): 11 s on 16 vCPUs (AMD EPYC).", "Our DFT code, r²SCAN single point with electric field gradients (6 atoms, 13×13×13 k-mesh): 15 s on 4 vCPUs (AMD EPYC).", "Our DFT code, r²SCAN single point (6 atoms, 10×10×10 k-mesh): 12 s on 4 vCPUs (AMD EPYC).", "Together these used 4.7 vCPU-minutes."]}}